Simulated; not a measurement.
{"formula": "W2CoB2", "space_group": "Immm", "property": "plasma frequency and Fermi velocity", "method": {"name": "r²SCAN", "program": "The DFT code and BoltzTraP2 26.3.1", "known_error": "In our tests on 28 metals, its plasma frequencies missed the measured ones by 13% in the median and were mostly too high, most of all in the magnets Fe and FeSn, at 1.7 and 2.6 times the measured."}, "notes": ["BoltzTraP2 interpolated the bands from 1718 irreducible k-points. The sums over the Fermi surface are at 300 K, without spin–orbit coupling. The plasma frequency is Drude's, unscreened. All electrons are taken to have one mean free path λ, which isn't calculated. Correlations that make electrons heavier are left out."], "values": {"plasma_frequency_eV": 4.41, "rms_fermi_velocity_1e5_m_per_s": 3.97, "resistivity_times_mean_free_path_1e-16_ohm_m2": 10.7, "lowest_plasma_frequency_eV": 3.78, "highest_plasma_frequency_eV": 5.09, "resistivity_times_mean_free_path_along_best_axis_1e-16_ohm_m2": 8.45, "resistivity_times_mean_free_path_along_worst_axis_1e-16_ohm_m2": 14.7}, "structure": {"cell": {"a": 3.168, "b": 4.54, "c": 7.063}, "sites": [["W", "4i", 0, 0, 0.2989], ["Co", "2b", 0, 0.5, 0.5], ["B", "4g", 0, 0.2927, 0]], "relaxed_in": "r²SCAN", "starting_structure": "a measured one from the Crystallography Open Database"}, "ground_state": {"method": "r²SCAN", "program": "dft", "energy_above_hull_meV_per_atom": 0, "magnetic_order": "none"}, "notes_on_the_results": {"notes": ["The plasma frequency is 5.09 eV along b, 4.27 along a and 3.78 along c, with a root mean square of 4.41.", "The resistivity times λ is 8.45 × 10⁻¹⁶ Ω m² along b, 10.7 along a and 14.7 along c, with a harmonic mean of 10.7."]}, "run_times": {"this_property": ["r²SCAN single point with band energies, 4 runs (5 atoms, 864 k-points): from 12 s (bands at 320 k-points) to 26 s (bands at 677 k-points) on 4 vCPUs (Intel Xeon), summing to 75 s.", "r²SCAN single point with band energies (5 atoms, 864 k-points, bands at 1,718 k-points): 18 s on 16 vCPUs (Intel Xeon).", "BoltzTraP2, band interpolation and Boltzmann transport, 3 runs (5 atoms, 3 bands): from 6 s (249 irreducible k-points) to 18 s (1,718 irreducible k-points) on 4 vCPUs (Intel Xeon), summing to 32 s.", "Together these used 12 vCPU-minutes."]}}